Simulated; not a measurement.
{"reaction": "[Ru(H₂O)₆]³⁺ + C₃H₁₀N₂ ⇌ [Ru(C₃H₁₀N₂)(H₂O)₄]³⁺ + 2 H₂O", "what": "Binding of C₃H₁₀N₂, to give Ru(III) with 1 × 1,3-diaminopropane, at a net charge of +3", "ligand": {"name": "1,3-diaminopropane", "as_a_neutral_molecule": "C₃H₁₀N₂", "SMILES_without_its_movable_protons,_and_with_its_donors_numbered": "[NH2:1]CCC[NH2:2]"}, "about": "An equilibrium in water at 25 °C and infinite dilution, of the sort that decides what wet etches, cleans and polishes dissolve and keep in solution. A complex here has one central atom, and is given in its lowest form found, with whatever number of bound waters that has. Ions and ligands are crossed to fill series, so many of these species would really precipitate, polymerise or react further, or form too slowly to be seen, and none of that is considered.", "series": ["Binding of C₃H₁₀N₂, to give M(III) with 1 × 1,3-diaminopropane, at a net charge of +3", "Binding of L, with a charge of 0, to give Ru(III) with 1 × L, at a net charge of +3", "Binding of C₃H₁₀N₂, to give Ru(III) with n × 1,3-diaminopropane, at a net charge of +3"], "method": {"solvent": "There are two models of the water, both inside a continuum. The fuller one gives each solute 12 explicit outer waters, beyond any that are bound to its centre. The other has no outer waters. The continuum has no hydrogen bonds, and hydrates small or highly charged ions too weakly, so without outer waters a reaction that neutralises charge is often too favourable by many powers of ten.", "structures": "The learned potential OrbMol-v2, with a cheap continuum and corrections from DFT, searched the number of bound waters, the donors, the protons' places, the shape and the conformation. The lowest forms were then relaxed in B3LYP-D4 by PySCF, in C-PCM water with SMD's radii, with def2-SVP on H to F, def2-TZVP on heavier atoms (less the main groups' f functions), and diffuse functions on N, chalcogens and halogens. They were ranked by their free energy in ωB97M-V, the main method, less 8 kJ/mol for each bound water, which is our estimate of its gain from outer waters. The lowest was given outer waters, as were any close second and any likely form with one or two more bound waters, which may last only among outer ones. The lowest of those was then taken, by that method and the potential's vibrations, or by DFT's own where those were in doubt. It's used in every method. The model with no outer waters uses the form from which that cluster was begun, which needn't be its own lowest. Except under its clusters, a species is described below as it is with no outer waters.", "outer_waters": "The learned potential searched about 250 arrangements of the outer waters on that form, and B3LYP-D4 relaxed the whole of the likeliest cluster in which the solute keeps its protons and ligands. Its vibrations are from one-sided differences of DFT's forces, less the potential's estimate of their anharmonic error. A solute X has the chemical potential of X(H₂O)₁₂, less that of (H₂O)₁₂ at a twelfth of the liquid's concentration. One minimum so stands for the liquid's many arrangements. Bound waters may come off as it relaxes, which leaves more than 12 outer ones, and those further ones are subtracted at water's own chemical potential. The solute's conformation isn't searched again among the waters, so it may keep an inner hydrogen bond that they would really open. A free ligand, or an ion with only water's ligands, usually has the mean of two or three independent searches. Any CCSD(T) value with outer waters is ωB97M-V's, plus what CCSD(T) changes in the reaction without them, in which each proton is for this counted as H₃O⁺ less H₂O. There is none if a species has another form among the waters.", "free_energies": "All methods share the terms for nuclear motion: a rigid rotor with B3LYP-D4's unscaled harmonic vibrations, from differences of its forces, with Grimme's free-rotor entropy for modes under about 100 cm⁻¹. Small imaginary wavenumbers, which waters' nearly free turns often give, count as real. The terms include the spin's multiplicity and the symmetry number, which for a complex and its clusters is that of its donors on the nearest ideal polyhedron, halved if it's chiral and its ligand isn't. A linear complex has the whole molecule's, if that is larger. Other forms, conformers and orbital degeneracy aren't counted. Solutes are at 1 mol/L, and water is the pure liquid.", "energies": "Final energies are single points by PySCF, in the def2-TZVPD basis with density fitting, in SMD's continuum of water at 25 °C, with SMD18's radii for Br and I and at least 2 Å for each metal. Elements past Kr have def2's scalar-relativistic core potentials, and there is no other relativity, no spin–orbit coupling and no counterpoise correction. The second continuum is C-PCM, with 1.2 times the van der Waals radii (1.32 Å for H, and at least 2.4 Å for metals) and no surface tensions. The values in a vacuum are on the same structures. There most ions with two or more negative charges don't bind their last electrons, which only the basis holds in. Open shells are unrestricted. Several fillings of the centre's open shell were tried where its levels lie close.", "water": "With outer waters, a water molecule's chemical potential is the step from (H₂O)₁₂ to (H₂O)₁₃, by the means of about 16 searches of each. Without them, it's that of one molecule in the continuum, at 55.34 mol/L.", "properties": "Charges, spins and Wiberg's bond orders are of ωB97M-V's orbitals in SMD, in intrinsic atomic orbitals that are built on the free atoms' Hartree–Fock orbitals. The frontier levels are that calculation's too, where the lowest empty one is often a diffuse state, and the dipole is about the centre of mass.", "tests": "Of 464 species that were searched again with twice the starts, 13 came out over 14 kJ/mol lower with outer waters, which is 2.5 powers of ten in a constant, and 13 as much higher. The largest fall was 25 kJ/mol. Of 925 searches of outer waters on ions that had several, 1 ended over 25 kJ/mol above their middle one, or the lower of two. Such a stray is left out, but wouldn't be noticed in a complex with a ligand, which nearly always has only one. In 189 reactions with no outer waters, ωB97M-V/def2-QZVPPD was 2.9 kJ/mol from the main method on average (4.2% of their free energies' mean size). In 189 reactions with no outer waters, ωB97M-V by Psi4 was 0.9 kJ/mol from the main method on average (1.3% of their free energies' mean size).", "runs": "The runs below include those on rival forms, whose warnings needn't apply to the forms that are used."}, "results": [{"model": "with 12 outer waters", "equation": "[Ru(H₂O)₆]³⁺ + C₃H₁₀N₂ ⇌ [Ru(C₃H₁₀N₂)(H₂O)₄]³⁺ + 2 H₂O", "known_error": "Against 553 binding constants that were measured, or follow from measured constants, ωB97M-V's values with 12 outer waters were 2.5 powers of ten off on average (50% of their mean size), with a mean error of +1.8. The other methods' average misses were: PBE0-D3(BJ) 3.3, r²SCAN-D4 2.9, CCSD(T) 2.5 (on 131). Between like-charged cases that differ only in the ion or the ligand, the 2741 changes were off by 67% of their measured mean size, and 92% of the 1754 of a power of ten or more had the right sign. Within one oxidation state, the 2708 changes were off by 67% of their measured mean size, and 92% of the 1736 of a power of ten or more had the right sign. The check of ωB97M-V, whose marks were 2 powers of ten, 50% and 85%, was missed. For the 172 with a ligand that we class, like this one, as binding by two donors, the mean error was +2.3, with a standard deviation of 1.8. For the 2 with this ligand, the mean error was +3.4. Too few have this case's charges or this ion to give an error for those.", "scatter": "Independent searches of one solute's outer waters scatter by about 6 kJ/mol, which here is a standard deviation of about 1.3 in the value.", "log₁₀ K of binding": {"ωB97M-V": 21.4, "PBE0-D3(BJ)": 23.2, "r²SCAN-D4": 21.0}, "agreement": "The 3 methods agree in sign, and span 2.2, or 10% of ωB97M-V's value. They share the structures and the model of the water, whose errors aren't in that spread."}, {"model": "with no outer waters", "equation": "[Ru(H₂O)₆]³⁺ + C₃H₁₀N₂ ⇌ [Ru(C₃H₁₀N₂)(H₂O)₄]³⁺ + 2 H₂O", "known_error": "Against 553 binding constants that were measured, or follow from measured constants, ωB97M-V's values with no outer waters were 9.3 powers of ten off on average (185% of their mean size), with a mean error of +9.3. The other methods' average misses were: PBE0-D3(BJ) 10.0, r²SCAN-D4 10.1, LC-ωPBE-D3(BJ) 10.4, CCSD(T) 9.1 (on 188). Between like-charged cases that differ only in the ion or the ligand, the 2741 changes were off by 121% of their measured mean size, and 93% of the 1754 of a power of ten or more had the right sign. Within one oxidation state, the 2708 changes were off by 120% of their measured mean size, and 93% of the 1736 of a power of ten or more had the right sign. The check of ωB97M-V, whose marks were 2 powers of ten, 50% and 85%, was missed. For the 172 with a ligand that we class, like this one, as binding by two donors, the mean error was +9.8, with a standard deviation of 4.6. For the 2 with this ligand, the mean error was +6.6. Too few have this case's charges or this ion to give an error for those.", "log₁₀ K of binding": {"ωB97M-V": 28.7, "PBE0-D3(BJ)": 31.0, "r²SCAN-D4": 29.7, "LC-ωPBE-D3(BJ)": 31.1}, "agreement": "The 4 methods agree in sign, and span 2.4, or 8% of ωB97M-V's value. They share the structures and the model of the water, whose errors aren't in that spread.", "in_another_continuum": {"ωB97M-V in C-PCM": 34.7}}], "free_energy's_parts_kJ_per_mol": {"ωB97M-V energy in a vacuum": -293.9, "ωB97M-V SMD solvation": 137.7, "B3LYP-D4 nuclear motion, with spin and symmetry": -7.5, "total with no outer waters": -163.6, "ωB97M-V change to the model with outer waters": 41.3, "total with 12 outer waters": -122.3}, "species": [{"species": "[Ru(H₂O)₆]³⁺", "spin": "doublet", "spins_tried": ["doublet"], "ωB97M-V_⟨S²⟩": 0.752, "coordination_number": 6, "shape": "octahedral", "bonds_to_the_centre": [{"donor": "H₂O", "B3LYP-D4_lengths_Å": [2.025, 2.026, 2.033, 2.034, 2.084, 2.084], "ωB97M-V_bond_orders": [0.41, 0.41, 0.41, 0.41, 0.35, 0.35]}], "ωB97M-V_charges_e": {"Ru": 1.47, "H₂O, on average": 0.26}, "ωB97M-V_spin_on_the_centre": 0.92, "most_positive_proton": {"on": "O", "ωB97M-V_charge_e": 0.459, "B3LYP-D4_bond_length_Å": 0.975}, "ωB97M-V_levels_eV": {"highest filled": -10.667, "lowest empty": -1.834}, "ωB97M-V_dipole_D": 0.03, "ωB97M-V_SMD_solvation_energy_kJ_per_mol": -1990.6, "B3LYP-D4_zero_point_energy_kJ_per_mol": 409.2, "symmetry_number": 24, "searched": {"relaxations by the learned potential": 396, "constitutions ranked by DFT": 6, "forms that DFT began to relax": 10}, "its_clusters_with_outer_waters": [{"hydrogen_bonds_given_to_the_outer_waters": 12, "hydrogen_bonds_taken_from_them": 2, "ωB97M-V_charge_on_them_e": 0.99, "B3LYP-D4_bonds_to_the_centre_Å": {"H₂O": [2.018, 2.02, 2.039, 2.05, 2.105, 2.11]}, "ωB97M-V_chemical_potential_less_that_with_no_outer_waters_kJ_per_mol": -108.7}, {"hydrogen_bonds_given_to_the_outer_waters": 12, "hydrogen_bonds_taken_from_them": 2, "ωB97M-V_charge_on_them_e": 0.98, "B3LYP-D4_bonds_to_the_centre_Å": {"H₂O": [2.026, 2.027, 2.041, 2.057, 2.096, 2.103]}, "ωB97M-V_chemical_potential_less_that_with_no_outer_waters_kJ_per_mol": -104.3}, {"hydrogen_bonds_given_to_the_outer_waters": 12, "hydrogen_bonds_taken_from_them": 2, "ωB97M-V_charge_on_them_e": 1.02, "B3LYP-D4_bonds_to_the_centre_Å": {"H₂O": [2.021, 2.027, 2.031, 2.058, 2.094, 2.121]}, "ωB97M-V_chemical_potential_less_that_with_no_outer_waters_kJ_per_mol": -104.6}]}, {"species": "C₃H₁₀N₂", "spin": "singlet", "most_positive_proton": {"on": "N", "ωB97M-V_charge_e": 0.289, "B3LYP-D4_bond_length_Å": 1.022}, "ωB97M-V_most_negative_donor's_charge_e": -0.72, "ωB97M-V_levels_eV": {"highest filled": -8.864, "lowest empty": 1.436}, "ωB97M-V_dipole_D": 2.44, "ωB97M-V_SMD_solvation_energy_kJ_per_mol": -39.0, "B3LYP-D4_zero_point_energy_kJ_per_mol": 362.8, "symmetry_number": 2, "searched": {"relaxations by the learned potential": 132, "constitutions ranked by DFT": 1, "forms that DFT began to relax": 5}, "its_clusters_with_outer_waters": [{"hydrogen_bonds_given_to_the_outer_waters": 0, "hydrogen_bonds_taken_from_them": 2, "ωB97M-V_charge_on_them_e": -0.26, "ωB97M-V_chemical_potential_less_that_with_no_outer_waters_kJ_per_mol": 13.5}, {"hydrogen_bonds_given_to_the_outer_waters": 0, "hydrogen_bonds_taken_from_them": 2, "ωB97M-V_charge_on_them_e": -0.23, "ωB97M-V_chemical_potential_less_that_with_no_outer_waters_kJ_per_mol": 12.5}, {"hydrogen_bonds_given_to_the_outer_waters": 1, "hydrogen_bonds_taken_from_them": 2, "ωB97M-V_charge_on_them_e": -0.23, "ωB97M-V_chemical_potential_less_that_with_no_outer_waters_kJ_per_mol": 10.0}]}, {"species": "[Ru(C₃H₁₀N₂)(H₂O)₄]³⁺", "spin": "doublet", "spins_tried": ["doublet"], "ωB97M-V_⟨S²⟩": 0.754, "coordination_number": 6, "shape": "octahedral", "opposite_each_other": ["H₂O and H₂O", "H₂O and amine N of C₃H₁₀N₂", "H₂O and amine N of C₃H₁₀N₂"], "bonds_to_the_centre": [{"donor": "amine N of C₃H₁₀N₂", "B3LYP-D4_lengths_Å": [2.067, 2.073], "ωB97M-V_bond_orders": [0.51, 0.51]}, {"donor": "H₂O", "B3LYP-D4_lengths_Å": [2.029, 2.038, 2.121, 2.136], "ωB97M-V_bond_orders": [0.41, 0.4, 0.29, 0.28]}], "ωB97M-V_charges_e": {"Ru": 1.33, "C₃H₁₀N₂": 0.75, "H₂O, on average": 0.23}, "ωB97M-V_spin_on_the_centre": 0.96, "most_positive_proton": {"on": "O", "ωB97M-V_charge_e": 0.458, "B3LYP-D4_bond_length_Å": 0.974}, "ωB97M-V_levels_eV": {"highest filled": -10.41, "lowest empty": -1.564}, "ωB97M-V_dipole_D": 8.98, "ωB97M-V_SMD_solvation_energy_kJ_per_mol": -1830.2, "B3LYP-D4_zero_point_energy_kJ_per_mol": 654.8, "symmetry_number": 2, "searched": {"relaxations by the learned potential": 352, "constitutions ranked by DFT": 17, "forms that DFT began to relax": 16}, "other_forms": [{"form": "[Ru(C₃H₁₁N₂)(OH)(H₂O)₄]³⁺", "spin": "doublet", "shape": "octahedral", "donors": {"amine N of C₃H₁₁N₂": 1, "H₂O": 4, "OH": 1}, "the_ligands'_movable_protons_are_on": {"amine N": 1}, "free_energy_above_it_with_no_outer_waters_kJ_per_mol": {"ωB97M-V": 33.1, "PBE0-D3(BJ)": 34.2, "r²SCAN-D4": 24.1, "LC-ωPBE-D3(BJ)": 38.0}}], "B3LYP-D4_harmonic_wavenumbers_cm⁻¹": "74 86 133 140 156 166 168 170 183 195 216 230 236 261 295 350 380 381 389 410 421 474 489 497 507 518 525 561 721 757 776 778 812 824 833 902 943 947 1043 1070 1100 1134 1184 1227 1261 1311 1338 1351 1371 1423 1425 1431 1455 1457 1574 1580 1602 1615 1617 1632 3040 3071 3072 3106 3132 3135 3432 3434 3495 3496 3688 3694 3718 3720 3769 3775 3791 3793", "B3LYP-D4_atoms_Å": "Ru 0.000 0.000 0.000; N -1.963 0.151 -0.648; C -2.261 -0.309 -2.033; C -1.844 -1.756 -2.265; C -0.340 -2.001 -2.282; N 0.283 -1.818 -0.942; H -2.550 -0.383 0.004; H -2.266 1.126 -0.552; H -1.743 0.365 -2.728; H -3.344 -0.199 -2.196; H -2.240 -2.063 -3.245; H -2.324 -2.411 -1.515; H 0.161 -1.316 -2.980; H -0.131 -3.032 -2.608; H -0.078 -2.546 -0.313; H 1.291 -1.994 -1.017; O -0.649 -0.999 1.653; O 0.669 0.992 -1.638; O -0.246 1.866 0.978; O 2.027 -0.133 0.661; H 0.014 -1.455 2.202; H -1.278 -0.556 2.250; H 1.623 0.967 -1.835; H 0.346 1.895 -1.805; H 0.482 2.129 1.568; H -1.067 2.009 1.480; H 2.326 0.616 1.206; H 2.262 -0.935 1.160", "its_clusters_with_outer_waters": [{"hydrogen_bonds_given_to_the_outer_waters": 9, "hydrogen_bonds_taken_from_them": 1, "ωB97M-V_charge_on_them_e": 0.73, "B3LYP-D4_bonds_to_the_centre_Å": {"amine N of C₃H₁₀N₂": [2.075, 2.082], "H₂O": [2.017, 2.023, 2.089, 2.172]}, "ωB97M-V_chemical_potential_less_that_with_no_outer_waters_kJ_per_mol": -70.7}], "the_first_cluster's_B3LYP-D4_atoms_Å": "Ru 0.000 0.000 0.000; N -1.903 0.199 -0.820; C -2.063 -0.074 -2.272; C -1.544 -1.452 -2.666; C -0.030 -1.621 -2.590; N 0.484 -1.623 -1.198; H -2.517 -0.436 -0.299; H -2.248 1.143 -0.617; H -1.528 0.713 -2.821; H -3.133 0.008 -2.521; H -1.849 -1.635 -3.707; H -2.038 -2.228 -2.055; H 0.476 -0.809 -3.132; H 0.261 -2.571 -3.064; H 0.145 -2.470 -0.730; H 1.511 -1.720 -1.244; O -0.803 -1.275 1.351; O 0.721 1.268 -1.393; O -0.497 1.670 1.297; O 1.913 -0.117 0.833; H -0.351 -2.143 1.613; H -1.334 -0.873 2.079; H 1.679 1.156 -1.703; H 0.478 2.226 -1.259; H 0.287 1.877 1.872; H -1.212 1.395 1.919; H 2.051 0.570 1.530; H 2.259 -0.991 1.193; O 1.814 1.857 2.665; H 2.387 2.638 2.675; H 1.848 1.468 3.574; O 4.941 -2.812 0.170; H 5.735 -2.263 0.378; H 5.261 -3.738 0.049; O 7.129 -1.242 0.761; H 7.026 -0.774 1.605; H 7.264 -0.537 0.107; O 1.920 0.549 5.068; H 1.048 0.230 5.355; H 2.259 1.059 5.822; O 3.654 -1.519 4.309; H 3.620 -2.211 4.986; H 3.033 -0.823 4.623; O -2.248 0.359 2.948; H -3.208 0.367 2.805; H -2.130 0.443 3.908; O 3.365 -1.816 -1.796; H 3.984 -2.187 -1.114; H 3.549 -2.307 -2.611; O 2.872 -2.337 1.833; H 3.195 -2.090 2.737; H 3.666 -2.577 1.288; O -0.338 3.598 -0.718; H 0.216 4.359 -0.486; H -0.554 3.163 0.134; O 0.451 -3.485 1.798; H 0.279 -3.944 2.634; H 1.394 -3.178 1.846; O 3.148 0.853 -2.211; H 3.306 -0.112 -2.041; H 3.804 1.321 -1.672; O 5.820 -5.402 -0.176; H 5.420 -6.026 0.450; H 5.594 -5.759 -1.050"}], "run_times": ["a search by a learned potential (OrbMol-v2, with a cheap continuum), with single points by B3LYP-D4 in C-PCM water in PySCF, 4 runs (3 to 19 atoms): 18 to 195 s each on 8 vCPUs (AMD EPYC).", "relaxation of the likeliest forms by B3LYP-D4 in C-PCM water, in PySCF, 2 runs (19 atoms): 747 to 863 s each on 8 vCPUs (AMD EPYC).", "a search by a learned potential (OrbMol-v2, with a cheap continuum), with single points and forces by B3LYP-D4 in C-PCM water in PySCF, 3 runs (19 to 34 atoms): 160 to 1,020 s each on 8 vCPUs (AMD EPYC, Intel Xeon).", "relaxation of the likeliest forms by B3LYP-D4 in C-PCM water, in PySCF, 2 runs (3 to 15 atoms): 17 to 188 s each on 4 vCPUs (AMD EPYC).", "vibrations by B3LYP-D4 in C-PCM water, in PySCF, 2 runs (3 to 15 atoms): 5 to 231 s each on 4 vCPUs (AMD EPYC).", "def2-TZVPD single points in PySCF, in four functionals in SMD water, and in ωB97M-V also in C-PCM and a vacuum, 13 runs (3 to 31 atoms): 11 to 2,043 s each on 4 vCPUs (AMD EPYC, Intel Xeon).", "vibrations by B3LYP-D4 in C-PCM water, in PySCF, 2 runs (19 to 28 atoms): 388 to 1,262 s each on 16 vCPUs (AMD EPYC, Intel Xeon).", "a search of outer waters by a learned potential (OrbMol-v2, with a cheap continuum), 7 runs (51 to 64 atoms): 808 to 1,204 s each on 32 vCPUs (AMD EPYC, Intel Xeon).", "relaxation with outer waters by B3LYP-D4 in C-PCM water, in PySCF, 6 runs (51 to 55 atoms): 582 to 1,447 s each on 16 vCPUs (AMD EPYC, Intel Xeon).", "vibrations with outer waters by B3LYP-D4 in C-PCM water, in PySCF, 17 runs (51 to 64 atoms): 1,477 to 2,336 s each on 32 vCPUs (AMD EPYC, Intel Xeon).", "def2-TZVPD single points in PySCF, in three functionals in SMD water, 6 runs (51 to 55 atoms): 637 to 2,246 s each on 16 vCPUs (AMD EPYC, Intel Xeon).", "relaxation of the likeliest forms by B3LYP-D4 in C-PCM water, in PySCF, 2 runs (31 to 34 atoms): 1,450 to 2,123 s each on 16 vCPUs (AMD EPYC).", "vibrations by B3LYP-D4 in C-PCM water, in PySCF (31 atoms): 1,091 s on 32 vCPUs (AMD EPYC).", "relaxation with outer waters by B3LYP-D4 in C-PCM water, in PySCF (64 atoms): 2,831 s on 32 vCPUs (AMD EPYC).", "def2-TZVPD single points in PySCF, in three functionals in SMD water (64 atoms): 1,122 s on 32 vCPUs (AMD EPYC)."]}